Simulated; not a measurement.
{"material": "amorphous B₅₅N₂₁H₁₇Si₇ at 1.953 g/cm³", "nominal_atomic_percent": {"B": 55.0, "H": 17.0, "N": 21.0, "Si": 7.0}, "how_its_cells_were_made": "Learned potentials (NEPs) cooled 6 melts of about 114 atoms (starting temperature 3100 to 3200 K) at 6.7 to 28 K/ps, at the stated density. Of several coolings of each, the amorphous one of lowest energy was annealed by the learned potential PET-MAD. The amorphous ones were 2 from NEP89. VASP, in r²SCAN+rVV10 without spin, then relaxed each glass's atoms at 0 K. Springs hindered gas molecules from forming while it was hot. The density is an input. So fast a quench leaves far more dangling bonds than a real film has, and the composition may really crystallise or unmix.", "caution": "Some of these results are doubtful; see the notes after them.", "cell": "Number 1 of 2. One cell's values scatter about the glass's.", "atoms_in_the_cell": {"B": 63, "H": 19, "N": 24, "Si": 8}, "structure": {"method": "A learned potential's quench, last relaxed in r²SCAN+rVV10 by our DFT code.", "cubic_cell_side_angstrom": 10.235, "positions_angstrom": {"B": [[2.26, 3.23, 9.54], [9.26, 10.16, 8.71], [2.65, 6.27, 8.4], [6.32, 4.58, 5.25], [9.72, 1.75, 6.59], [2.66, 5.2, 9.84], [2.2, 4.01, 2.07], [4.65, 6.46, 5.26], [2.33, 6.14, 6.16], [1.36, 5.31, 7.44], [0.67, 5.66, 3.17], [9.27, 7.36, 3.85], [8.87, 0.35, 1.33], [9.13, 2.77, 9.3], [4.04, 5.27, 0.46], [6.9, 1.24, 7.72], [6.7, 3.86, 1.13], [0.69, 2.65, 8.85], [7.46, 0.29, 9.09], [6.91, 6.87, 4.33], [2.33, 7.87, 9.0], [0.94, 2.37, 7.1], [6.24, 3.32, 9.57], [2.03, 7.86, 0.52], [8.07, 5.04, 0.94], [3.56, 7.84, 1.36], [0.03, 3.3, 3.4], [3.24, 3.78, 0.73], [0.07, 1.69, 4.99], [8.77, 4.7, 9.57], [9.15, 3.67, 0.77], [1.23, 7.84, 4.5], [4.72, 6.54, 1.4], [1.51, 6.5, 9.76], [9.38, 0.07, 6.79], [1.83, 10.21, 4.87], [5.21, 8.66, 4.24], [7.6, 3.81, 8.69], [3.94, 4.15, 5.62], [8.69, 1.13, 10.07], [2.49, 2.64, 6.65], [5.42, 6.18, 10.0], [7.79, 10.03, 7.39], [2.13, 2.51, 4.3], [3.48, 8.67, 10.05], [4.17, 5.63, 8.91], [6.82, 5.02, 9.99], [8.54, 4.96, 4.08], [8.04, 1.33, 6.41], [5.54, 0.93, 3.63], [0.4, 0.81, 7.78], [2.55, 6.25, 1.19], [10.21, 9.55, 3.26], [0.01, 1.25, 9.42], [7.42, 2.07, 9.19], [3.63, 9.9, 2.7], [1.46, 1.68, 10.18], [4.21, 7.45, 8.82], [8.26, 2.51, 7.62], [3.34, 2.93, 8.11], [3.15, 8.39, 5.58], [5.04, 7.92, 0.32], [1.68, 3.7, 7.9]], "H": [[1.37, 0.16, 7.61], [3.2, 1.79, 7.45], [3.63, 0.2, 5.94], [8.34, 6.02, 1.57], [0.05, 3.56, 1.11], [3.4, 8.48, 2.45], [1.2, 8.55, 1.03], [4.97, 1.97, 3.54], [9.63, 9.11, 9.15], [9.3, 7.14, 8.2], [1.73, 8.58, 8.26], [4.77, 7.95, 7.89], [7.28, 9.02, 7.04], [1.2, 5.37, 6.14], [7.78, 3.72, 7.34], [5.3, 6.3, 2.41], [5.75, 3.88, 1.85], [9.77, 9.44, 6.09], [5.75, 1.41, 7.44]], "N": [[1.41, 1.3, 4.61], [10.08, 0.31, 2.2], [6.51, 8.22, 3.94], [1.83, 5.38, 2.28], [9.88, 4.64, 3.52], [5.97, 5.96, 4.94], [1.49, 2.95, 2.94], [2.03, 7.47, 5.62], [4.74, 9.91, 3.54], [4.4, 7.88, 5.12], [6.95, 0.85, 3.79], [0.4, 6.92, 3.76], [5.35, 3.83, 6.1], [2.97, 3.09, 5.29], [8.23, 6.39, 4.09], [7.66, 9.69, 1.59], [9.46, 2.28, 4.01], [2.83, 0.49, 1.95], [8.01, 3.53, 1.6], [7.52, 4.0, 4.64], [9.05, 8.79, 3.66], [1.16, 9.22, 4.07], [2.89, 9.79, 5.72], [3.58, 5.55, 5.65]], "Si": [[4.32, 2.46, 9.9], [7.53, 9.45, 3.3], [6.61, 9.33, 0.28], [10.1, 5.99, 8.7], [1.3, 1.36, 1.86], [4.96, 4.03, 7.87], [7.83, 2.22, 4.61], [3.1, 0.44, 0.12]]}}, "density": {"method": "It's an input.", "g_per_cm3": 1.95}, "pressure": {"method": "The static pressure at that density, in r²SCAN+rVV10 by our DFT code.", "known_error": "It was within 1.5 GPa of VASP's in 19 films. It depends on the quench, and isn't a prediction of a deposited film's stress.", "gpa": -1.9}, "thermal_conductivity": {"method": "Calculated by the harmonic theory of Allen and Feldman, in r²SCAN+rVV10 without spin, by our plane-wave PAW DFT code. That relaxed the cell's atoms again at its volume, to 0.003 eV/Å, and found its force constants by perturbation theory, at 500 eV and the k-point (¼, ¼, ¼). They were interpolated to 4×4×4 wavevectors, with the long-ranged forces of the Born charges. A mode's diffusivity sums its couplings to the others by the heat flux, and we gave that sum's delta function a Gaussian's standard deviation of 2 meV, which is four spacings of the lower half of the modes. The modes have Bose–Einstein statistics, and the structure is frozen at every temperature. Anharmonicity, the long free paths of sound waves, any electrons' heat and a film's interfaces are left out.", "known_error": "It failed its check, and can read far too low. For 17 films of silicon nitride, silicon and carbon at room temperature, it gave a median 0.7 of the measured value, and 0.4 to 1.0 for eight in ten. It told them apart no better than one constant does. Hydrogenated silicon came out at a third of the measured value, and a bulk diamond-like carbon at under a tenth. Three carbon films read 0.8 to 1.5 at room temperature, and 0.4 to 0.9 at 100 K.", "cautions": ["Some of these results are doubtful; see the notes after them."], "at_300_k_w_per_m_k": 0.909, "along_x_y_and_z_at_300_k_w_per_m_k": [1.04, 1.01, 0.68], "by_temperature_w_per_m_k": {"100 K": 0.328, "150 K": 0.515, "200 K": 0.673, "250 K": 0.804, "300 K": 0.909, "400 K": 1.06, "500 K": 1.16, "600 K": 1.23}, "notes_on_the_results": {"cautions": ["In this cell, halving or doubling the Gaussian changes the value at 100 K by 16%."]}}, "dielectric_response": {"method": "Perturbation theory in r²SCAN+rVV10 by our DFT code, on a shifted 2×2×2 mesh, with the ions' part from the harmonic modes at Γ. One soft mode can dominate that part in a cell.", "known_error": "These weren't checked against measurements, and defect levels in a quenched cell's gap can inflate them. In 16 cells the electronic constant was a median 7% above that of a method in VASP, and the static one 11%.", "electronic_dielectric_constant": 5.78, "static_dielectric_constant": 7.94, "mean_born_charges_e": {"B": 0.65, "H": -0.24, "N": -2.33, "Si": 2.44}}, "notes_on_the_results": {"caution": ["Some or all of this glass's cells have partly unmixed, into domains about as wide as a cell. So the values can depend on the cell's size, and needn't be a uniform glass's."], "remarks": ["4 of the 6 melts ended with crystallites or stacked layers, and are left out."]}, "run_times": ["r²SCAN+rVV10 relaxation, perturbation theory with a field and Allen–Feldman sums in our DFT code (114 atoms): 587 s on 16 vCPUs (AMD EPYC)."]}